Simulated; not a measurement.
{"formula": "AgUVO6", "space_group": "P2_1/c", "property": "refractive index and optical absorption", "method": {"name": "r²SCAN by independent particles, moved to HSE06's gap, without excitons, local fields, phonons or spin–orbit coupling", "program": "dft", "known_error": "In our tests on 54 crystals with direct gaps over 1.2 eV, it missed the refractive index measured below the gap by 3% on average, while Abbe numbers were about a quarter too high, and absorption near the edge was often only half the measured."}, "notes": ["The onsets share the error of HSE06's gap.", "The remaining notes are on the crystal's structure and ground state.", "Where empty 5f levels set the gap, that in r²SCAN can be far narrower than a hybrid functional's, and we haven't tested it against measurement.", "With spin–orbit coupling a gap in r²SCAN is usually too narrow, so it needn't be nearer the real one than the gap without."], "caution": "Some of these results are doubtful; see the notes after them.", "structure": {"cell": {"a": 6.083, "b": 8.304, "c": 10.442, "beta": 95.39}, "sites": [["Ag", "4e", 0.0228, 0.2161, 0.3206], ["U", "4e", 0.4885, 0.0197, 0.1839], ["V", "4e", 0.3686, 0.6494, 0.9617], ["O", "4e", 0.1166, 0.6398, 0.9964], ["O", "4e", 0.2053, 0.0869, 0.1557], ["O", "4e", 0.2274, 0.0491, 0.7832], ["O", "4e", 0.3745, 0.71, 0.7924], ["O", "4e", 0.4501, 0.0615, 0.3989], ["O", "4e", 0.4539, 0.6525, 0.5089]], "relaxed_in": "r²SCAN", "starting_structure": "a measured one from the Crystallography Open Database"}, "values": {"refractive_index_at_long_wavelengths": 2.11, "electronic_permittivity": 4.47, "refractive_index_at_589_nm": 2.2, "refractive_index_at_589_nm_by_polarisation": {"at 35° from c": 2.14, "along b": 2.15, "at 29° from a": 2.29}, "birefringence_at_long_wavelengths": 0.143, "birefringence_at_589_nm": 0.153, "abbe_number": 17, "onset_of_direct_absorption_at_1_per_μm_eV": 3.41, "onset_above_band_gap_eV": 0.04, "onset_of_direct_absorption_at_10_per_μm_eV": 3.68, "direct_absorption_at_589_nm_per_μm": 0, "efficiency_of_an_ideal_solar_cell_0.5_μm_thick_by_direct_absorption_percent": 1.6}, "ground_state": {"method": "r²SCAN", "program": "dft", "energy_above_hull_meV_per_atom": 0, "magnetic_order": "none"}, "notes_on_the_results": {"notes": ["Every transition is moved up by 1.53 eV, which makes the least direct gap 3.38 eV, as in HSE06. That is also its band gap, to within 0.02 eV.", "The transition across r²SCAN's least direct gap, at Γ, is weak: its Kane energy 2|p|²/m is 0.05 eV, as a mean over polarisations. The first transition at that point whose mean Kane energy is 1 eV or more lies 1.70 eV higher.", "Some polarisation reaches 1 per μm at 3.38 eV, and at 3.52 eV all of them do, a spread of 0.15 eV. The first polarisation lies nearly perpendicular to the ab plane and the last at 5° from a, 87° apart.", "Up to 10 eV, the mean ε₂, smoothed by 0.1 eV, has peaks of 4.5 at 5.2 eV and 4.8 at 8.8 eV.", "With an empty 5f shell, the real absorption can begin far under HSE06's gap. UO₃'s begins about 1 eV under it (Wei et al., Chem. Sci. 16, 6744, 2025), and uranyl salts absorb from 2.5 eV (Skrodzki et al., Sci. Rep. 8, 11629, 2018), though our HSE06 gives UO₂F₂ a gap of 5.0 eV. If p, d or f levels of uranium form a band edge, spin–orbit coupling mixes them, which can brighten a weak or forbidden transition, though not one that parity forbids, and can shrink the spread between polarisations. r²SCAN misplaces the f levels of uranium, so the transitions from or to them are unreliable.", "Spin–orbit coupling, which is left out, narrows the least direct gap by 0.18 eV, and may move the onsets by as much.", "A uranyl group also absorbs light from about 2.5 eV (Skrodzki et al., 2018, Sci. Rep. 8, 11629), by an excitation within the group, which a band gap leaves out.", "The remaining notes are on the crystal's structure and ground state.", "The ground state's band edges weren't searched for again with spin–orbit coupling, so its gap with that may be too wide."]}, "run_times": {"this_property": ["HSE06 single point with band energies (36 atoms, 24 k-points, bands at 4 k-points): 5.3 min on 32 vCPUs (Intel Xeon).", "r²SCAN single point with independent-particle optics (36 atoms, 36 k-points, 343 bands, k·p interpolation between the k-points): 94 s on 16 vCPUs (Intel Xeon).", "r²SCAN single point with independent-particle optics (36 atoms, 36 k-points, 1 k-point for the optics, 120 empty bands): 38 s on 16 vCPUs (Intel Xeon).", "Together these used 3.4 vCPU-hours."]}}